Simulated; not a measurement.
{"formula": "Ag5Zn2Sn", "space_group": "I4/mmm", "property": "orbital make-up of the electronic states", "method": {"name": "r²SCAN, with Löwdin's projections of the states", "program": "our DFT code", "known_error": "In our tests on 61 crystals, our DFT code and VASP agreed within 0.05 eV on a centre and 1 point on a share nine times in ten, but another choice of orbitals often changes a share by 10 to 60% of itself, and typically moves a centre by 0.1 eV, or by 0.3 for an early metal's d and 0.7 for a metal's p."}, "notes": ["Our DFT code projects the states on free atoms' orbitals, made orthogonal by Löwdin's method, and our own script averages over energy, so counts and shares are approximate.", "A shell's centre is the mean energy of the middle 80% of its filled states, over all its element's atoms, and its marks are the means around their 10% and 90% points. Its count includes its share of the bonds, so a formally empty shell has one too.", "In our tests against measurement (in arXiv:1505.05245 and arXiv:2007.11150), r²SCAN put the d states of Zn and Cd 1.6 to 3.2 eV too high.", "Energies are from the Fermi level, and states are counted down to −12 eV, or −17 for Zn 3d, Sn 5s and Sn 5p. A shell may have gaps between its marks, so its centre is a mean and needn't be a level. Weight in a distant band can pull a mark far out, and the centre too.", "Densities of states are of both spins, and are converged to about 5%, except beside narrow peaks and in dips. Those at the Fermi level are averaged over about 0.1 eV, so beside a steep edge they take in its tail.", "These states are calculated without spin–orbit coupling, which would split Sn 5p.", "The remaining notes are on the crystal's structure and ground state.", "r²SCAN puts grey tin, the reference for Sn, about 0.1 eV per atom too far below white tin, the metal (against the real difference in Mehl et al., arXiv:2010.07168). So a metal's formation energy can be about 0.1 eV too high for each Sn atom, as our fit to measured intermetallics also finds, with a wide scatter. That changes its energy above the hull only where elemental Sn is a competing phase."], "caution": "Some of these results are doubtful; see the notes after them.", "values": {"filled_shells": {"Ag 4d": {"electrons_per_atom": 9.8, "centre_eV": -5.29, "lower_mark_eV": -6.5, "upper_mark_eV": -4.1}, "Zn 3d": {"electrons_per_atom": 10.0, "centre_eV": -7.75, "lower_mark_eV": -7.9, "upper_mark_eV": -7.2}, "Sn 5s": {"electrons_per_atom": 1.6, "centre_eV": -7.97, "lower_mark_eV": -10.0, "upper_mark_eV": -1.9}, "Sn 5p": {"electrons_per_atom": 3.4, "centre_eV": -3.81, "lower_mark_eV": -7.1, "upper_mark_eV": -0.7}}, "states_at_the_fermi_level_per_eV_per_atom": 0.26, "mean_states_per_eV_per_atom_in_ranges_from_the_fermi_level": {"−1.5 to 0 eV": 0.28, "−0.3 to 0 eV": 0.27, "0 to 0.3 eV": 0.25, "0 to 1.5 eV": 0.24}, "shares_at_the_fermi_level_percent": {"Sn 5p": 22, "Ag 4d": 10, "Sn 5s": 5, "the rest": 62}, "states_at_the_fermi_level_per_eV_per_atom_of_its_element": {"Ag 4d": 0.043, "Zn 3d": 0.004, "Sn 5s": 0.1, "Sn 5p": 0.45}}, "structure": {"cell": {"a": 6.682, "c": 6.232}, "sites": [["Ag", "2a", 0, 0, 0], ["Ag", "8f", 0.25, 0.25, 0.25], ["Zn", "4c", 0, 0.5, 0], ["Sn", "2b", 0, 0, 0.5]], "relaxed_in": "r²SCAN", "starting_structure": "a calculated one from the Alexandria database"}, "ground_state": {"method": "r²SCAN", "program": "our DFT code", "energy_above_hull_meV_per_atom": 95, "magnetic_order": "none"}, "notes_on_the_results": {"notes": ["Within 1.5 eV of the Fermi level the density of states, per eV and atom and averaged over about 0.1 eV, is highest (0.33) at −1.05 eV. Within 1.5 eV of the Fermi level it is lowest (0.21) at +1.10 eV.", "The rest of the states lies in shells that aren't named, such as most elements' outer s, or in no orbital, as between the atoms. At the Fermi level it is so large that the named shells are a poor description. Most metals' empty p shells aren't projected on, so their neighbours' counts and shares take in part of that weight.", "The remaining notes are on the crystal's structure and ground state.", "Started from a learned potential's guess instead, DFT relaxes the crystal into another form, with space group I4/mmm and 17.32 Å³ per atom, which is 11 meV per atom lower, and which the energy above the hull doesn't count."]}, "run_times": {"this_property": ["Our DFT code, r²SCAN single point with density of states (8 atoms, 8×8×8 k-mesh, 15×15×15 k-mesh for the density of states): 26 s on 16 vCPUs (Intel Xeon)."]}}